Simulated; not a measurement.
{"formula": "Ga2BiP", "space_group": "I-42d", "property": "quasiparticle band gap", "method": {"name": "G₀W₀ from HSE06, without phonons or spin–orbit coupling", "program": "dft", "known_error": "In our tests on nine simple compounds of Tl, Pb or Bi, G₀W₀ from r²SCAN was 0.7 eV too wide on average without spin–orbit coupling, and a start from HSE06 adds about 0.25 eV."}, "notes": ["Spin–orbit coupling on Bi can narrow the gap by tenths of an eV or more where its p or d states form a band edge, above all a degenerate one.", "The DFT code gives the quasiparticle levels, and our own scripts extrapolate them in plane waves and k-points and interpolate them onto a denser mesh of k-points."], "structure": {"cell": {"a": 5.877, "c": 11.577}, "sites": [["Ga", "8d", 0.298, 0.25, 0.125], ["Bi", "4a", 0, 0, 0], ["P", "4b", 0, 0, 0.5]], "relaxed_in": "r²SCAN+rVV10", "starting_structure": "a calculated one from the Alexandria database"}, "values": {"band_gap_eV": 0.65, "gap_type": "direct", "valence_top_at": "Γ", "conduction_bottom_at": "Γ", "least_direct_gap_eV": 0.65, "numerical_error_eV": 0.07, "quasiparticle_weight_at_valence_top": 0.77, "quasiparticle_weight_at_conduction_bottom": 0.77, "gap_between_the_same_states_in_HSE06_eV": 0.55, "gap_between_the_same_states_with_bare_exchange_eV": 4.8, "band_gap_with_spin_orbit_eV": null}, "ground_state": {"method": "r²SCAN+rVV10", "program": "dft", "energy_above_hull_meV_per_atom": 57, "band_gap_eV": 0.24, "band_gap_with_spin_orbit_eV": 0.0, "magnetic_order": "none"}, "notes_on_the_results": {"notes": ["On 64 k-points, with the screening and the empty bands cut off at 100 eV, G₀W₀'s gap is an unconverged 0.79 eV. Extrapolating the mesh, from 32 and 64 points, changes that by +0.04 eV. Extrapolating the basis, by runs with harder PAW files and cutoffs of up to 260 eV on a coarser mesh, and by a remainder that is fitted to higher cutoffs in small cells, changes it by −0.18 eV. The numerical error is about ±0.07 eV, mostly from the basis.", "The gap with spin–orbit coupling isn't given as a value. The coupling leaves r²SCAN with little or no gap. Adding its shifts all the same would leave 0.43 eV, which may be far out."]}, "run_times": {"this_property": ["G₀W₀@HSE06 quasiparticle energies with their ground state, 2 runs (8 atoms, 500 bands, 100 eV screening cutoff): 22 s (4 k-points) and 1.7 min (32 k-points) on 4 vCPUs (AMD EPYC).", "G₀W₀@HSE06 quasiparticle energies with their ground state, 4 runs (8 atoms): from 34 s (4 k-points, 559 bands, 105 eV screening cutoff) to 59 s (4×4×4 k-mesh, 500 bands, 100 eV screening cutoff) on 16 vCPUs (AMD EPYC), summing to 2.9 min.", "r²SCAN+rVV10 single point with band energies (8 atoms, 147 k-points, bands at 10 k-points): 18 s on 4 vCPUs (Intel Xeon Platinum 8124M).", "r²SCAN single point, 2 runs (8 atoms): 5 s (75 k-points) and 9 s (200 k-points) on 4 vCPUs (Intel Xeon 6975P-C).", "r²SCAN single point with band energies, 3 runs (8 atoms, 147 k-points): from 6 s (bands at 3 k-points) to 24 s (bands at 70 k-points) on 4 vCPUs, summing to 39 s.", "r²SCAN+SOC single point with band energies (8 atoms, 75 k-points, with a search for the band edges over many further k-points): 3 s on one H100 GPU.", "Together these used 60 vCPU-minutes and 3 s of an H100."]}}